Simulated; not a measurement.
{"material": "TiAl(101) on ZrO₂(111) (baddeleyite structure)", "family": "metal films on oxides and halides", "design": {"metal": "TiAl(101)", "substrate": "ZrO2(111)"}, "interface": "TiAl(101) on ZrO₂(111) (baddeleyite structure)", "metal_structure": "L1₀", "model": "A clean film on a clean face, at 0 K. It is strained to a common cell with at least six of its atoms to a layer, and never to a smaller one or a multiple of that, even where the two lattices match, so it usually meets the face at many different sites. The work of adhesion is the work to part them, or twice the metal's surface energy if that is less. The contact angle follows from it by the Young–Dupré equation.", "method": "r²SCAN+rVV10 with PAW at 450 eV, in the DFT code. The learned potential PET-MAD searched for the face's reconstruction and the film's placing, and DFT relaxed the lowest that it found, with the ceramic's lower half held and the film's outer layers rigid. There is no dipole correction. Each material's crystal and surface energy, and an insulator's band edges, were calculated once beforehand, and aren't among this design's timed runs.", "check_against_measurements": {"summary": "The work of adhesion was compared with published wetting, mostly read at second hand (Harding 1970, Ogino 1973, Li 1992, Gladkikh 2015, and others). Nearly all is of liquid drops, whose works were divided by 0.78, the median ratio of the liquids' measured tensions to the calculated surface energies. On 46 pairs, changes were 0.73 J/m² off, against 0.84 for predicting none, but changes of substrate alone were no better than predicting none, and Fe, Co and Ni on silica came out about 1 J/m² too low. So the least change is supported only for a change of metal. A single contact angle, fitted to all pairs, does better, at 0.60. Pairs that reacted in the laboratory were left out, though some are allowed here, such as Ti on MgO. The angle was not scored, and the height and the barrier are unchecked. Three pairs that were found later, on Y₂O₃ and BaTiO₃, were missed by 0.4 to 0.6 J/m², and leave those figures nearly as they are. Only 16 of the listed crystals were compared, so the rest are unchecked, as are films of Sb, Bi and compounds.", "properties": {"work of adhesion": {"bar": "missed, with an error in a change of 0.73 J/m² where at most 0.45 was allowed, and 73% of signs right where 80% were needed", "least_change_taken_as_resolved": "0.8 J/m²"}}, "failed": {"a work of adhesion's change between two substrates": "an error in a change of 0.68 J/m², against a bar of 0.45 and 0.60 for predicting no change"}}, "warnings": ["The film is perfectly ordered, and none of its elements is let gather at a face. Its contact angle is only formal."], "work_of_adhesion_J_per_m2": 1.69, "work_to_part_J_per_m2": 1.69, "work_to_part_before_sides_relax_J_per_m2": 2.91, "work_to_part_by_PET_MAD_J_per_m2": 1.35, "given_back_as_sides_relax_J_per_m2": {"film": 0.3, "ceramic": 0.92}, "contact_angle_degrees": 100, "metal_surface_energy_J_per_m2": 2.05, "ceramic_surface_energy_mean_of_both_faces_J_per_m2": 1.57, "first_layer_above_highest_ceramic_atom_angstrom": 1.28, "first_layer_to_nearest_ceramic_atom": {"Al–O": {"least_angstrom": 1.92, "mean_angstrom": 2.36, "film_atoms": 7, "film_atoms_near_the_least": 4, "near_means_within_angstrom": 0.35}, "Al–Zr": {"least_angstrom": 2.82, "mean_angstrom": 3.07, "film_atoms": 7, "film_atoms_near_the_least": 5, "near_means_within_angstrom": 0.35}, "Ti–O": {"least_angstrom": 1.93, "mean_angstrom": 2.09, "film_atoms": 7, "film_atoms_near_the_least": 7, "near_means_within_angstrom": 0.35}, "Ti–Zr": {"least_angstrom": 2.94, "mean_angstrom": 3.11, "film_atoms": 7, "film_atoms_near_the_least": 6, "near_means_within_angstrom": 0.35}}, "in_the_top_angstrom_of_a_cell_of_the_bare_face": "4 O and 1 Zr", "area_angstrom2": 98.8, "film_principal_strains": [0.0541, -0.0324], "angle_as_laid_between_film_shortest_in_plane_bond_and_face_shortest_repeat_degrees": 20.7, "k_mesh": [4, 2, 1], "electron_barrier_with_HSE06_edges_eV": 1.08, "ceramic_HSE06_gap_on_its_mesh_eV": 5.23, "barrier_range_over_the_middle_atoms_eV": 0.74, "barrier_definition": "The bulk's HSE06 conduction edge, lined up on the electrostatic potential at the slab's middle atoms, less the slab's r²SCAN+rVV10 Fermi level. The range is the span of those atoms' line-ups. That span is between single sites of a thin, relaxed slab, and isn't the mean's error. In 173 test designs the innermost atoms alone moved the mean by at most about 0.25 eV.", "bulk_HSE06_and_r2SCAN_edges_seconds_on_16_CPUs": 103, "crystals": ["ZrO₂ is indexed in P21/c, with a = 5.131 Å, b = 5.232 Å, c = 5.290 Å, β = 99.2°, as DFT relaxed it.", "TiAl is indexed in P4/mmm, with a = 2.806 Å, c = 4.057 Å, as DFT relaxed it. It started from the Materials Project's entry mp-1953, which PET-MAD relaxed first."], "structure_relaxed_by_PET_MAD": {"cell_angstrom": [[-3.144, 6.743, 0.0], [-11.512, -6.743, 0.0], [0.0, 0.0, 27.483]], "elements": ["O", "O", "O", "O", "O", "O", "O", "O", "Zr", "Zr", "Zr", "Zr", "Zr", "Zr", "Zr", "Zr", "O", "O", "O", "O", "O", "O", "O", "O", "O", "O", "O", "O", "O", "O", "O", "O", "Zr", "Zr", "Zr", "Zr", "Zr", "Zr", "Zr", "Zr", "O", "O", "O", "O", "O", "O", "O", "O", "O", "O", "O", "O", "O", "O", "O", "O", "Zr", "Zr", "Zr", "Zr", "Zr", "Zr", "Zr", "Zr", "O", "O", "O", "O", "O", "O", "O", "O", "Ti", "Ti", "Ti", "Ti", "Ti", "Ti", "Ti", "Al", "Al", "Al", "Al", "Al", "Al", "Al", "Ti", "Ti", "Ti", "Ti", "Ti", "Ti", "Ti", "Al", "Al", "Al", "Al", "Al", "Al", "Al", "Ti", "Ti", "Ti", "Ti", "Ti", "Ti", "Ti", "Al", "Al", "Al", "Al", "Al", "Al", "Al", "Ti", "Ti", "Ti", "Ti", "Ti", "Ti", "Ti", "Al", "Al", "Al", "Al", "Al", "Al", "Al"], "positions_angstrom": [[-4.007, 3.567, 5.5], [-8.192, -3.177, 5.5], [-8.403, 2.902, 5.769], [-12.588, -3.841, 5.769], [-3.177, -1.284, 5.839], [-10.505, -1.284, 5.839], [-6.686, -0.474, 6.024], [-14.014, -0.474, 6.024], [-4.341, 5.273, 6.437], [-8.526, -1.471, 6.437], [-4.935, -1.862, 6.503], [-12.264, -1.862, 6.503], [-2.982, 2.312, 6.693], [-10.31, 2.312, 6.693], [-6.967, 1.599, 6.773], [-11.151, -5.144, 6.773], [-1.545, 0.697, 7.093], [-8.874, 0.697, 7.093], [-4.898, 1.574, 7.156], [-9.082, -5.169, 7.156], [-2.702, 4.116, 7.619], [-6.886, -2.627, 7.619], [-7.02, 3.471, 7.751], [-11.204, -3.272, 7.751], [-4.719, -0.917, 8.326], [-12.047, -0.917, 8.326], [-4.878, 5.175, 8.499], [-9.062, -1.568, 8.499], [-6.898, 0.945, 8.73], [-11.082, -5.798, 8.73], [-2.964, 1.859, 8.908], [-10.292, 1.859, 8.908], [-4.876, 0.882, 9.282], [-12.204, 0.882, 9.282], [-1.451, 0.402, 9.359], [-8.779, 0.402, 9.359], [-6.757, 4.445, 9.516], [-10.941, -2.299, 9.516], [-3.317, 3.959, 9.602], [-7.484, -2.791, 9.624], [-5.223, 2.989, 9.978], [-9.371, -3.741, 9.995], [-5.496, -2.789, 10.222], [-12.831, -2.744, 10.176], [-3.314, -0.328, 10.375], [-10.618, -0.336, 10.405], [-3.575, 5.718, 10.605], [-7.675, -1.001, 10.573], [-0.992, 1.429, 11.088], [-8.32, 1.434, 11.174], [-5.383, 0.784, 11.453], [-12.799, 0.775, 11.352], [-3.273, 3.116, 11.623], [-7.48, -3.688, 11.742], [-6.644, 4.199, 11.847], [-10.86, -2.657, 11.843], [-8.57, 3.185, 12.24], [-12.817, -3.568, 12.157], [-5.156, 2.747, 12.22], [-9.356, -4.078, 12.245], [-0.032, -0.012, 12.34], [-7.298, 0.019, 12.33], [-3.935, -0.517, 12.441], [-11.24, -0.579, 12.452], [-5.857, -1.512, 12.734], [-13.136, -1.485, 12.752], [-1.925, -0.399, 13.038], [-9.161, -0.672, 12.908], [-6.87, 2.088, 13.418], [-11.606, -4.878, 13.419], [-3.99, 1.425, 13.756], [-12.047, 1.028, 13.677], [-11.246, 0.273, 15.32], [-13.707, 1.225, 15.095], [-16.212, 2.045, 15.065], [-18.262, -3.015, 14.995], [-18.714, 2.941, 15.098], [-20.72, -1.682, 14.794], [-23.548, -0.751, 14.794], [-14.128, 4.161, 15.178], [-16.685, 4.906, 14.736], [-16.195, -1.129, 14.745], [-21.329, 0.961, 15.076], [-18.698, 0.117, 15.234], [-20.653, -4.573, 15.171], [-11.573, 3.236, 15.223], [-15.749, 3.579, 17.34], [-15.136, -2.228, 17.357], [-17.662, -1.296, 17.3], [-22.819, 0.724, 17.344], [-20.241, -0.28, 17.376], [-10.7, 1.702, 17.452], [-13.222, 2.617, 17.405], [-13.472, 5.511, 17.401], [-12.919, -0.29, 17.371], [-15.428, 0.652, 17.322], [-20.508, 2.573, 17.331], [-17.944, 1.636, 17.378], [-19.934, -3.144, 17.329], [-22.447, -2.136, 17.339], [-15.126, 5.064, 19.675], [-14.525, -0.717, 19.675], [-17.068, 0.247, 19.675], [-19.01, -4.57, 19.675], [-19.611, 1.21, 19.675], [-21.553, -3.607, 19.675], [-12.583, 4.1, 19.675], [-12.884, 6.99, 19.675], [-12.283, 1.21, 19.675], [-14.826, 2.173, 19.675], [-16.768, -2.643, 19.675], [-17.368, 3.137, 19.675], [-19.31, -1.68, 19.675], [-21.853, -0.717, 19.675], [-11.354, -0.121, 21.983], [-13.897, 0.842, 21.983], [-16.44, 1.806, 21.983], [-18.382, -3.011, 21.983], [-18.982, 2.769, 21.983], [-20.924, -2.048, 21.983], [-23.467, -1.084, 21.983], [-14.197, 3.732, 21.983], [-16.74, 4.696, 21.983], [-16.139, -1.084, 21.983], [-21.225, 0.842, 21.983], [-18.682, -0.121, 21.983], [-20.624, -4.938, 21.983], [-11.654, 2.769, 21.983]]}, "structure_relaxed_by_DFT": {"cell_angstrom": [[-3.144, 6.743, 0.0], [-11.512, -6.743, 0.0], [0.0, 0.0, 27.483]], "elements": ["O", "O", "O", "O", "O", "O", "O", "O", "Zr", "Zr", "Zr", "Zr", "Zr", "Zr", "Zr", "Zr", "O", "O", "O", "O", "O", "O", "O", "O", "O", "O", "O", "O", "O", "O", "O", "O", "Zr", "Zr", "Zr", "Zr", "Zr", "Zr", "Zr", "Zr", "O", "O", "O", "O", "O", "O", "O", "O", "O", "O", "O", "O", "O", "O", "O", "O", "Zr", "Zr", "Zr", "Zr", "Zr", "Zr", "Zr", "Zr", "O", "O", "O", "O", "O", "O", "O", "O", "Ti", "Ti", "Ti", "Ti", "Ti", "Ti", "Ti", "Al", "Al", "Al", "Al", "Al", "Al", "Al", "Ti", "Ti", "Ti", "Ti", "Ti", "Ti", "Ti", "Al", "Al", "Al", "Al", "Al", "Al", "Al", "Ti", "Ti", "Ti", "Ti", "Ti", "Ti", "Ti", "Al", "Al", "Al", "Al", "Al", "Al", "Al", "Ti", "Ti", "Ti", "Ti", "Ti", "Ti", "Ti", "Al", "Al", "Al", "Al", "Al", "Al", "Al"], "positions_angstrom": [[-4.007, 3.567, 5.5], [-8.192, -3.177, 5.5], [-8.403, 2.902, 5.769], [-12.588, -3.841, 5.769], [-3.177, -1.284, 5.839], [-10.505, -1.284, 5.839], [-6.686, -0.474, 6.024], [-14.014, -0.474, 6.024], [-4.341, 5.273, 6.437], [-8.526, -1.471, 6.437], [-4.935, -1.862, 6.503], [-12.264, -1.862, 6.503], [-2.982, 2.312, 6.693], [-10.31, 2.312, 6.693], [-6.967, 1.599, 6.773], [-11.151, -5.144, 6.773], [-1.545, 0.697, 7.093], [-8.874, 0.697, 7.093], [-4.898, 1.574, 7.156], [-9.082, -5.169, 7.156], [-2.702, 4.116, 7.619], [-6.886, -2.627, 7.619], [-7.02, 3.471, 7.751], [-11.204, -3.272, 7.751], [-4.719, -0.917, 8.326], [-12.047, -0.917, 8.326], [-4.878, 5.175, 8.499], [-9.062, -1.568, 8.499], [-6.898, 0.945, 8.73], [-11.082, -5.798, 8.73], [-2.964, 1.859, 8.908], [-10.292, 1.859, 8.908], [-4.876, 0.882, 9.282], [-12.204, 0.882, 9.282], [-1.451, 0.402, 9.359], [-8.779, 0.402, 9.359], [-6.757, 4.445, 9.516], [-10.941, -2.299, 9.516], [-3.314, 3.964, 9.611], [-7.466, -2.791, 9.638], [-5.224, 2.982, 9.966], [-9.376, -3.727, 9.984], [-5.478, -2.812, 10.201], [-12.836, -2.736, 10.152], [-3.319, -0.333, 10.362], [-10.625, -0.33, 10.386], [-3.588, 5.713, 10.61], [-7.651, -1.002, 10.526], [-1.024, 1.423, 11.074], [-8.311, 1.42, 11.159], [-5.374, 0.766, 11.435], [-12.818, 0.799, 11.313], [-3.267, 3.102, 11.6], [-7.476, -3.73, 11.704], [-6.646, 4.165, 11.82], [-10.88, -2.669, 11.814], [-8.572, 3.15, 12.262], [-12.816, -3.563, 12.148], [-5.135, 2.722, 12.216], [-9.346, -4.062, 12.241], [-0.021, 0.006, 12.333], [-7.303, -0.004, 12.322], [-3.941, -0.552, 12.439], [-11.212, -0.571, 12.472], [-5.887, -1.556, 12.68], [-13.128, -1.492, 12.758], [-1.913, -0.489, 13.035], [-9.13, -0.815, 12.806], [-6.804, 2.087, 13.449], [-11.644, -4.851, 13.395], [-3.925, 1.389, 13.721], [-12.188, 0.979, 13.635], [-11.262, 0.324, 15.272], [-13.791, 1.145, 15.083], [-16.255, 2.074, 15.053], [-18.233, -2.953, 14.928], [-18.71, 2.944, 15.089], [-20.73, -1.682, 14.751], [-23.573, -0.752, 14.728], [-14.108, 4.182, 15.189], [-16.676, 4.897, 14.712], [-16.08, -0.987, 14.82], [-21.348, 0.95, 15.016], [-18.713, 0.115, 15.172], [-20.681, -4.584, 15.101], [-11.583, 3.239, 15.17], [-15.749, 3.583, 17.324], [-15.128, -2.228, 17.355], [-17.646, -1.254, 17.252], [-22.818, 0.774, 17.296], [-20.234, -0.212, 17.335], [-10.699, 1.734, 17.433], [-13.236, 2.627, 17.379], [-13.467, 5.551, 17.366], [-12.919, -0.282, 17.333], [-15.437, 0.659, 17.295], [-20.505, 2.615, 17.281], [-17.946, 1.642, 17.357], [-19.904, -3.108, 17.271], [-22.444, -2.099, 17.291], [-15.104, 5.11, 19.631], [-14.503, -0.67, 19.631], [-17.046, 0.293, 19.631], [-18.988, -4.524, 19.631], [-19.588, 1.256, 19.631], [-21.53, -3.56, 19.631], [-12.561, 4.146, 19.631], [-12.861, 7.036, 19.631], [-12.26, 1.256, 19.631], [-14.803, 2.22, 19.631], [-16.745, -2.597, 19.631], [-17.346, 3.183, 19.631], [-19.288, -1.634, 19.631], [-21.831, -0.67, 19.631], [-11.331, -0.075, 21.938], [-13.874, 0.888, 21.938], [-16.417, 1.852, 21.938], [-18.359, -2.965, 21.938], [-18.96, 2.815, 21.938], [-20.902, -2.002, 21.938], [-23.445, -1.038, 21.938], [-14.175, 3.778, 21.938], [-16.718, 4.742, 21.938], [-16.117, -1.038, 21.938], [-21.202, 0.888, 21.938], [-18.66, -0.075, 21.938], [-20.601, -4.892, 21.938], [-11.632, 2.815, 21.938]]}, "notes_on_the_results": {"warnings": ["The ceramic's top, from which the height is taken, is at its highest O, and 0.34 Å above the bare face's. Of the atoms in its outer 1 Å, 4 of 8 O have risen by 0.25 to 0.34 Å and 3 of 8 O have sunk by 0.10 to 0.24 Å. The rest have kept their heights within 0.1 Å."]}, "run_times": ["search of a film's placings with PET-MAD (128 atoms): 123 s on 16 vCPUs (AMD EPYC).", "r²SCAN+rVV10 relaxation of a slab, 5 runs (56 to 128 atoms): 27 to 588 s each on 16 vCPUs (AMD EPYC).", "r²SCAN+rVV10 levels of a slab (128 atoms): 104 s on 16 vCPUs (Intel Xeon)."]}